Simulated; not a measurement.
{"material": "amorphous Ta₀.₆Si₀.₄O₂.₃ on Si₃Ge", "family": "amorphous insulators on silicon, germanium and other cubic channels", "design": {"channel": "Si3Ge", "host": "Ta", "guest": "Si", "share": 0.4, "nitrogen": 0}, "what": "band alignment of amorphous Ta₀.₆Si₀.₄O₂.₃ and Si₃Ge(001), as the mean of 10 stacks", "method": "A stack is periodic, with two abrupt interfaces on Si₃Ge(001), and has no native oxide, interlayer, hydrogen or fixed charge. The insulator has just enough extra anions to take the electrons of the faces' cut bonds. The channel is an unstrained, ordered cell of eight atoms, and not a random alloy. The insulator was melted and quenched between the faces by the learned potential PET-MAD, with every mass set to 25 u, under restraints that keep the channel whole, its back bonds free of anions, the anions apart and the film unpolarised. Then r²SCAN relaxed it for up to about eight steps at one k-point, with the channel's inner planes held, and lined up the two sides by the potentials at their atoms. The insulator's edges are medians over 6 cells of the glass alone, which PET-MAD quenched and r²SCAN relaxed. They are from PBE0 with 1/ε∞ of exact exchange, in one snapshot of PET-MAD's zero-point and 300 K vibrations. The channel's edges are HSE06's at r²SCAN's lattice, with the valence edge raised as spin–orbit coupling raises r²SCAN's. The code is our DFT code, but for the channel's lattice and spin–orbit shift and the glass's ε∞, which are VASP's. The optical permittivity is from r²SCAN in VASP.", "check_against_measurements": {"summary": "This method failed its check, against internal photoemission from one group on 12 channels and photoemission from seven groups on silicon. Between channels, a change in the insulator's conduction edge over the channel's valence edge was 0.68 eV off (root mean square), where 0.5 was allowed and predicting no change gives 0.70. A change of insulator was 0.69 eV off for electrons, against 0.64, and 0.87 for holes, against 0.92. Without silica, both were about twice as far off as predicting no change. Against internal photoemission, the conduction edges of insulators other than silica lay 0.5 eV too low on silicon, on average, and 0.5 eV too high on germanium. Barriers for holes were 0.7 eV too high on average, and Al₂O₃'s and HfO₂'s on silicon 0.9 to 2.3 eV too high. Nine of the alloy channels weren't compared, SiGe among them. The channel's gap, which the barrier for electrons subtracts, is unchecked, as are the density, the permittivity and the bonds.", "properties": {}}, "caveats": ["The potential feels no long-range field, and it sets where the ions near the interface end up, and so the interface's dipole. Melting eight pairs again in r²SCAN moved their mean barriers by up to 0.7 eV, and the standard errors leave that out.", "A stack has a gap if r²SCAN gives it over 0.3 eV at its one k-point. The others are averaged in, and the mean is unsound if they are the majority.", "By our own rule, a cell is partly crystallised if its cations' strongest Bragg peak is over half a perfect crystal's. Glassy ones have 0.15 to 0.4 of it, and some lie between.", "The hybrid's gaps of these glasses can miss those of real films by about 2 eV either way. Silica's is 9.9 eV against a measured 8.9 (Afanas'ev and Stesmans, 2000)."], "against_photoemission": "This very pair wasn't compared. In the check's Ta₂O₅ on Si, the barrier for holes is 0.53 eV above one group's measured value. This design may miss by another amount.", "percent_of_stacks_with_a_gap": 100.0, "channel_gap_ev": 0.915, "values": {"electron_barrier_ev": 1.189, "hole_barrier_ev": 4.275, "insulator_gap_ev": 6.38, "density_g_cm3": 5.042, "optical_permittivity": 3.119}, "standard_errors_of_sampling": {"electron_barrier_ev": 0.122, "hole_barrier_ev": 0.123, "insulator_gap_ev": 0.055, "density_g_cm3": 0.036, "optical_permittivity": 0.009}, "standard_deviation_between_stacks_ev": 0.328, "with_the_glass_edges_from": {"r2scan": {"electron_barrier_ev": 0.352, "hole_barrier_ev": 2.973}, "hse06": {"electron_barrier_ev": 0.693, "hole_barrier_ev": 3.716}, "dielectric_dependent_pbe0_at_rest": {"electron_barrier_ev": 1.299, "hole_barrier_ev": 4.562}}, "partly_crystallised_but_counted_with_the_rest": {"stacks": "0 of 10", "cells_of_the_glass": "0 of 6"}, "definitions": "The barrier for holes is the channel's valence edge less the insulator's, and that for electrons is the insulator's conduction edge less the channel's. By our own rule, the glass's valence edge passes over one filled level for every 20 anions, which in oxides usually puts it 0.2 to 0.7 eV under the highest, and with nitrogen can put it further. Its conduction edge passes over up to as many empty levels that are spread over fewer than ten atoms.", "run_times": ["r²SCAN and HSE06 on the channel's crystal in our DFT code (8 atoms): 120 s on 16 vCPUs (Intel Xeon).", "melt, quench and vibrations of the glass with PET-MAD, 6 runs (99 atoms): 1,942 to 2,043 s each on 4 vCPUs (AMD EPYC).", "r²SCAN relaxation of the glass in our DFT code, 6 runs (99 atoms): 217 to 488 s each on 16 vCPUs (AMD EPYC, Intel Xeon).", "levels of the glass in our DFT code, once with HSE06 and twice with dielectric-dependent PBE0, 6 runs (99 atoms): 219 to 528 s each on 16 vCPUs (AMD EPYC, Intel Xeon).", "melt and quench of the insulator on the channel with PET-MAD, 10 runs (226 atoms): 514 to 2,486 s each on 16 vCPUs (AMD EPYC, Intel Xeon).", "r²SCAN relaxation of the stack in our DFT code, 10 runs (226 atoms): 170 to 491 s each on 16 vCPUs (AMD EPYC, Intel Xeon)."]}